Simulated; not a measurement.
{"formula": "YMg2Zn4", "space_group": "Immm", "property": "optical response and colour of a metal", "method": {"name": "r²SCAN", "program": "dft", "known_error": "In our tests on 21 metals, its reflectance near 633 nm missed the measured one by 4 percentage points in the median, but by 19 to 28 in copper, TiN and AuAl₂, and in an earlier test by 38 in VN."}, "notes": ["The spectrum is that of independent particles, without local fields or spin–orbit coupling. The free electrons' damping isn't calculated, but taken as 0.1 eV. The transitions between bands are smeared by 0.1 eV, and their lifetimes, which would smooth peaks and dips, are left out.", "A reflectance is a flat surface's at normal incidence, and the colour is that of its mirror reflection in daylight. They and ε are means over polarisations. The film is free-standing and has that mean ε, and the sunlight is AM1.5G. The sphere is far smaller than the wavelength, and a value for a range is a mean over photon energy.", "The lowest plasmon is taken as the first energy at which ε₁ rises through zero with an ε₂ under 2, or under 5 if that zero is sharp. The strongest peak of energy loss can lie far higher. Over 8 eV ε₁ often grazes zero, so the plasmon can be many eV wide, and another zero could have counted. Its energy hasn't been tested against measurement."], "structure": {"cell": {"a": 3.452, "b": 4.371, "c": 17.672}, "sites": [["Y", "2a", 0, 0, 0], ["Mg", "4j", 0.5, 0, 0.3026], ["Zn", "4i", 0, 0, 0.4282], ["Zn", "4j", 0.5, 0, 0.144]], "relaxed_in": "r²SCAN", "starting_structure": "a calculated one from the Alexandria database"}, "values": {"unscreened_plasma_energy_of_free_electrons_eV": 5.21, "least_unscreened_plasma_energy_over_polarisations_eV": 3.39, "polarisation_of_plasmon_and_onset": "along a", "lowest_plasmon_eV": 12.65, "interband_onset_eV": null, "reflectance_percent": {"450 nm": 62, "550 nm": 65, "633 nm": 69, "650 nm": 69}, "permittivity_at_633_nm": {"ε1": -13, "ε2": 18}, "interband_ε2": {"0.5 eV": 76, "0.75 eV": 70, "1 eV": 45, "1.25 eV": 37, "1.5 eV": 29, "2 eV": 17, "3 eV": 11, "5 eV": 4.3}, "plasmonic_quality_−ε1/ε2_at_633_nm": 0.74, "colour_CIELAB": {"L*": 85, "a*": 2, "b*": 3, "C*": 3}, "sunlight_absorbed_by_an_opaque_piece_percent": 29, "daylight_through_a_10_nm_film_percent": 25, "width_of_hyperbolic_range_eV": 0.0, "absorption_of_a_small_sphere_in_water_um2_per_um3": {"400 to 700 nm": 16, "700 to 1350 nm": 3.4}, "mean_interband_ε2_from_800_to_2500_nm": 50}, "ground_state": {"method": "r²SCAN", "program": "dft", "energy_above_hull_meV_per_atom": 45, "magnetic_order": "none"}, "notes_on_the_results": {"notes": ["The free electrons' plasma energy is 5.21 eV (6.3 along a, 5.5 along b and 3.4 along c). The plasmon is given for light polarised along a, where the crystal conducts best. With the transitions between bands, the lowest plasmon lies at 12.65 eV, where that polarisation's ε₁ rises through zero and ε₂, with the free electrons' part, is 0.43.", "For light polarised along a, the ε₂ of the transitions between bands is already over 1 at 0.3 eV, the lowest energy that is looked at, so no onset is given. A clear window, in which it stays under 1 just above the plasmon, is looked for only where the plasmon lies under 5 eV.", "At 633 nm, by axis, ε is −15 + 15i along a, −7.0 + 17i along b and −18 + 21i along c. Depending on the polarisation, it reflects 73% along a, 60% along b and 73% along c, a contrast of 13 points.", "The absorption of a small sphere of it in water has no strong, clear peak between 0.5 and 5 eV, but rises to 118 μm² per μm³ by 5 eV. The sphere's plasmon needs ε₁ near −3.5 and a small ε₂.", "From 0.38 eV to 0.78 eV, ε₁ is negative for one polarisation and positive for another. But to count as hyperbolic it has to be larger in size than ε₂ in both, and no such range is 0.05 eV wide. Within that stretch it comes nearest at 0.60 eV, where ε is −96 + 97i along a, −63 + 65i along b and 19 + 84i along c."]}, "run_times": {"this_property": ["r²SCAN single point with independent-particle optics (7 atoms, 480 k-points, 240-point k-mesh for the optics, 88 bands, k·p interpolation between the k-points): 65 s on 4 vCPUs (AMD EPYC)."]}}